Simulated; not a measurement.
{"formula": "Rh2S3", "space_group": "R-3c", "property": "phonon spectrum", "method": {"name": "harmonic phonons by finite displacements in r²SCAN", "program": "The DFT code for the forces and phonopy 4.13 for the interpolation, with our own scripts for the force constants and sums", "known_error": "In our tests of r²SCAN on insulators without moments, the highest optical frequency at Γ, without any longitudinal shift, was typically 1.3% from the measured one (91 crystals) and the entropy at 298 K 1.2% (62), with nine in ten within about 6 and 4%, but one soft polar mode was 30% too low."}, "notes": ["The force constants are from frozen waves at 4 distinct wavevectors, on a superlattice that is at least 11 Å across.", "The LO–TO splitting is from Born charges and ε∞ found by perturbation theory with r²SCAN.", "The sums over the modes are given whether or not the crystal survives to each temperature, and leave out anharmonicity and thermal expansion.", "An instability between the calculated wavevectors could be missed, as could a weak one to a uniform strain.", "The Debye temperature is that of a Debye spectrum with the same mean frequency, and can lie far from the usual one, which rests on the sound waves.", "The dispersion's lines are in the reciprocal axes of the conventional cell, and run from Γ up to the wave that doubles the primitive cell. A point with * is interpolated, which is least sure for the lowest branches, and can make a real mode imaginary. At ζ = 0 the longitudinal modes have their shift for that direction.", "Wavevectors q are in the reciprocal axes of the conventional cell."], "structure": {"cell": {"a": 5.98, "c": 15.823}, "sites": [["Rh", "12c", 0, 0, 0.1502], ["S", "18e", 0.3003, 0, 0.25]], "relaxed_in": "r²SCAN", "starting_structure": "a calculated one from the Materials Project"}, "values": {"has_imaginary_modes": false, "highest_frequency_cm-1": 425, "optical_frequencies_at_gamma_cm-1": [163, 170, 170, 186, 186, 203, 213, 213, 227, 281, 281, 294, 301, 301, 325, 342, 342, 352, 354, 356, 356, 378, 378, 389, 389, 407, 425], "frequencies_at_zone_boundary_cm-1": {"q = (0, 1/2, 1)": [98, 114, 137, 139, 148, 152, 152, 154, 166, 198, 212, 219, 281, 296, 302, 303, 315, 319, 342, 354, 354, 354, 365, 374, 376, 377, 398, 404, 407, 411], "q = (1/2, 0, 1/2)": [108, 108, 124, 124, 163, 163, 170, 170, 205, 205, 207, 207, 288, 288, 312, 312, 320, 320, 339, 339, 352, 352, 358, 358, 377, 377, 395, 395, 398, 398], "q = (0, 0, 3/2)": [117, 117, 117, 117, 143, 143, 193, 193, 203, 203, 203, 203, 299, 299, 299, 299, 310, 310, 352, 352, 352, 352, 363, 363, 379, 379, 379, 379, 403, 403]}, "dispersion_cm-1": {"(ζ, 0, 0)": {"ζ = 0": [0, 0, 0, 163, 170, 170, 186, 186, 203, 213, 213, 227, 281, 281, 294, 301, 305, 325, 342, 342, 352, 354, 356, 356, 378, 378, 389, 393, 407, 425], "ζ = 3/4*": [79, 100, 129, 132, 151, 151, 177, 182, 193, 199, 210, 217, 290, 293, 303, 309, 314, 314, 339, 349, 354, 357, 357, 367, 375, 384, 384, 391, 394, 414], "ζ = 3/2": [98, 114, 137, 139, 148, 152, 152, 154, 166, 198, 212, 219, 281, 296, 302, 303, 315, 319, 342, 354, 354, 354, 365, 374, 376, 377, 398, 404, 407, 411]}, "(ζ, ζ, 0)": {"ζ = 0": [0, 0, 0, 163, 170, 170, 186, 186, 203, 213, 213, 227, 281, 281, 294, 301, 305, 325, 342, 342, 352, 354, 356, 356, 378, 378, 389, 393, 407, 425], "ζ = 1/3*": [110, 113, 131, 134, 146, 154, 164, 166, 188, 191, 210, 216, 286, 295, 304, 312, 316, 316, 338, 343, 352, 356, 364, 368, 375, 378, 393, 397, 407, 407], "ζ = 1/2": [98, 114, 137, 139, 148, 152, 152, 154, 166, 198, 212, 219, 281, 296, 302, 303, 315, 319, 342, 354, 354, 354, 365, 374, 376, 377, 398, 404, 407, 411]}, "(0, 0, ζ)": {"ζ = 0": [0, 0, 0, 163, 170, 170, 186, 186, 203, 213, 213, 227, 281, 281, 297, 301, 301, 325, 342, 342, 354, 354, 356, 356, 378, 378, 389, 389, 407, 425], "ζ = 3/4*": [63, 63, 85, 153, 153, 160, 193, 193, 194, 211, 211, 216, 287, 287, 300, 303, 303, 322, 345, 345, 354, 356, 356, 372, 378, 378, 385, 385, 387, 423], "ζ = 3/2": [117, 117, 117, 117, 143, 143, 193, 193, 203, 203, 203, 203, 299, 299, 299, 299, 310, 310, 352, 352, 352, 352, 363, 363, 379, 379, 379, 379, 403, 403]}}, "density_of_states": {"bin_width_cm-1": 25, "percent_of_modes": [0, 0, 1, 2, 5, 8, 8, 8, 8, 0, 0, 7, 13, 7, 15, 13, 6, 0]}, "mean_frequency_cm-1": 274, "mean_frequency_by_element_cm-1": {"Rh": 193, "S": 327}, "debye_temperature_of_the_mean_frequency_K": 525, "widest_gap_cm-1": 52, "branch_groups": [{"branches": 12, "range_cm-1": [0, 227], "kinetic_energy_percent": {"Rh": 83, "S": 17}}, {"branches": 6, "range_cm-1": [279, 325], "kinetic_energy_percent": {"S": 87, "Rh": 13}}, {"branches": 12, "range_cm-1": [332, 425], "kinetic_energy_percent": {"S": 90, "Rh": 10}}], "zero_point_energy_meV_per_atom": 50.9, "vibrational_free_energy_meV_per_atom": {"50 K": 51, "100 K": 49, "200 K": 39, "298 K": 21, "600 K": -76, "1000 K": -262}, "vibrational_entropy_J_per_K_mol_atoms": {"50 K": 1.0, "100 K": 4.8, "200 K": 14.3, "298 K": 22.2, "600 K": 38.2, "1000 K": 50.6}, "isochoric_heat_capacity_J_per_K_mol_atoms": {"50 K": 2.7, "100 K": 9.1, "200 K": 18.0, "298 K": 21.3, "600 K": 24.0, "1000 K": 24.6}, "isochoric_specific_heat_at_298_K_J_per_g_K": 0.353, "mean_on_site_force_constant_N_per_m": {"Rh": 264, "S": 213}, "rms_displacement_along_one_axis_at_298_K_Å": {"Rh": 0.058, "S": 0.064}, "rms_displacement_along_one_axis_at_0_K_Å": {"Rh": 0.032, "S": 0.043}, "rms_displacement_by_axis_at_298_K_Å": {"Rh": {"c": 0.06, "perpendicular to c": 0.057}, "S": {"c": 0.067, "perpendicular to c": 0.062}}}, "ground_state": {"method": "r²SCAN", "program": "dft", "energy_above_hull_meV_per_atom": 0, "magnetic_order": "none"}, "notes_on_the_results": {"notes": ["The optical frequencies at Γ are without the shift of the longitudinal modes, which takes none above the highest.", "The zone's boundary is listed only where a wave doubles the cell. The softest mode there has 70% of its kinetic energy on Rh and 30% on S, and moves the atoms mostly along c.", "The remaining notes are on the crystal's structure and ground state.", "At its size, the gap in r²SCAN is typically 20 to 40% too narrow, by our tests, and can be under half the real one."]}, "run_times": {"this_property": ["r²SCAN single point (10 atoms, 400 k-points): 13 s on 4 vCPUs (AMD EPYC).", "r²SCAN single point, 25 runs: from 15 s (10 atoms, 400 k-points) to 39 s (20 atoms, 200 k-points) on 16 vCPUs (AMD EPYC), summing to 12 min.", "r²SCAN DFPT permittivity and Born charges with their ground state (10 atoms, 162 k-points, further k-points of its own for the field's response): 22 s on 16 vCPUs (AMD EPYC).", "phonopy, phonon spectrum and thermal properties from given force constants (10 atoms): 2 s on 4 vCPUs (AMD EPYC).", "phonopy, phonon density of states from given force constants (10 atoms): 2 s on 4 vCPUs (AMD EPYC).", "phonopy, phonon dispersion from given force constants (10 atoms): 1 s on 4 vCPUs (AMD EPYC).", "Together these used 3.4 vCPU-hours."]}}